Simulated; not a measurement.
{"formula": "Zr3Fe2", "space_group": "P4/mmm", "property": "orbital make-up of the electronic states", "method": {"name": "r²SCAN, with Löwdin's projections of the states", "program": "our DFT code", "known_error": "In our tests on 61 crystals, our DFT code and VASP agreed within 0.05 eV on a centre and 1 point on a share nine times in ten, but another choice of orbitals often changes a share by 10 to 60% of itself, and typically moves a centre by 0.1 eV, or by 0.3 for an early metal's d and 0.7 for a metal's p."}, "notes": ["Our DFT code projects the states on free atoms' orbitals, made orthogonal by Löwdin's method, and our own script averages over energy, so counts and shares are approximate.", "A shell's centre is the mean energy of the middle 80% of its filled states, over all its element's atoms, and its marks are the means around their 10% and 90% points. Its count includes its share of the bonds, so a formally empty shell has one too.", "Energies are from the Fermi level, and states are counted down to −12 eV, or −17 for Zr 4d. A shell may have gaps between its marks, so its centre is a mean and needn't be a level. Weight in a distant band can pull a mark far out, and the centre too.", "Densities of states are of both spins, and are converged to about 5%, except beside narrow peaks and in dips. Those at the Fermi level are averaged over about 0.1 eV, so beside a steep edge they take in its tail.", "The rest of the states lies in shells that aren't named, such as most elements' outer s, or in no orbital, as between the atoms. Most metals' empty p shells aren't projected on, so their neighbours' counts and shares take in part of that weight.", "The remaining notes are on the crystal's structure and ground state.", "r²SCAN puts the magnetic metals Cr, Fe and Co too low in energy beside many of their compounds, so one that has been made can seem unstable, most of all where that element is among its competing phases.", "r²SCAN can give a metal moments that are too large, or that the real one lacks, and can choose the wrong order."], "values": {"filled_shells": {"Zr 4d": {"electrons_per_atom": 3.2, "centre_eV": -1.79, "lower_mark_eV": -3.4, "upper_mark_eV": -0.4}, "Fe 3d": {"electrons_per_atom": 6.9, "centre_eV": -1.59, "lower_mark_eV": -2.9, "upper_mark_eV": -0.5}}, "states_at_the_fermi_level_per_eV_per_atom": 0.78, "mean_states_per_eV_per_atom_in_ranges_from_the_fermi_level": {"−1.5 to 0 eV": 1.56, "−0.3 to 0 eV": 1.02, "0 to 0.3 eV": 0.66, "0 to 1.5 eV": 0.79}, "shares_at_the_fermi_level_percent": {"Zr 4d": 57, "Fe 3d": 29, "the rest": 15}, "states_at_the_fermi_level_per_eV_per_atom_of_its_element": {"Zr 4d": 0.74, "Fe 3d": 0.56}}, "structure": {"cell": {"a": 3.229, "c": 16.908}, "sites": [["Zr", "1a", 0, 0, 0], ["Zr", "1d", 0.5, 0.5, 0.5], ["Zr", "2g", 0, 0, 0.1853], ["Zr", "2g", 0, 0, 0.3701], ["Fe", "2h", 0.5, 0.5, 0.093], ["Fe", "2h", 0.5, 0.5, 0.28]], "relaxed_in": "r²SCAN", "starting_structure": "a guess, made by putting other elements into a known structure and scaling its cell"}, "ground_state": {"method": "r²SCAN", "program": "our DFT code", "energy_above_hull_meV_per_atom": 112, "magnetic_order": "antiferromagnetic"}, "notes_on_the_results": {"notes": ["Within 1.5 eV of the Fermi level the density of states, per eV and atom and averaged over about 0.1 eV, is highest (2.19) at −1.05 eV. Within 1.5 eV of the Fermi level it is lowest (0.61) at +0.20 eV."]}, "run_times": {"this_property": ["Our DFT code, r²SCAN single point with density of states (20 atoms, 363 k-points, 1,200-point k-mesh for the density of states, spin-polarised): 1.7 min on 16 vCPUs (AMD EPYC)."]}}